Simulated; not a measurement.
{"formula": "Cs2Zn3O4", "space_group": "Ibam", "property": "phonon spectrum", "method": {"name": "harmonic phonons by finite displacements in r²SCAN", "program": "The DFT code for the forces and phonopy 4.13 for the interpolation, with our own scripts for the force constants and sums", "known_error": "In our tests of r²SCAN on insulators without moments, the highest optical frequency at Γ, without any longitudinal shift, was typically 1.3% from the measured one (91 crystals) and the entropy at 298 K 1.2% (62), with nine in ten within about 6 and 4%, but one soft polar mode was 30% too low."}, "notes": ["The force constants are from frozen waves at 5 distinct wavevectors, on a superlattice that is at least 10 Å across.", "The LO–TO splitting is from Born charges and ε∞ found by perturbation theory with r²SCAN.", "The optical frequencies at Γ are without the shift of the longitudinal modes.", "The sums over the modes are given whether or not the crystal survives to each temperature, and leave out anharmonicity and thermal expansion.", "An instability between the calculated wavevectors could be missed, as could a weak one to a uniform strain.", "The Debye temperature is that of a Debye spectrum with the same mean frequency, and can lie far from the usual one, which rests on the sound waves.", "The dispersion's lines are in the reciprocal axes of the conventional cell, and run from Γ up to the wave that doubles the primitive cell. A point with * is interpolated, which is least sure for the lowest branches, and can make a real mode imaginary. At ζ = 0 the longitudinal modes have their shift for that direction.", "Wavevectors q are in the reciprocal axes of the conventional cell.", "The remaining notes are on the crystal's structure and ground state.", "The gap in r²SCAN is typically 20 to 30% too narrow, by our tests."], "structure": {"cell": {"a": 5.231, "b": 9.681, "c": 12.172}, "sites": [["Cs", "8j", 0.2495, 0.3778, 0], ["Zn", "4a", 0, 0, 0.25], ["Zn", "8g", 0, 0.2913, 0.25], ["O", "16k", 0.2094, 0.1389, 0.1681]], "relaxed_in": "r²SCAN", "starting_structure": "a calculated one from the Open Quantum Materials Database"}, "values": {"has_imaginary_modes": false, "highest_frequency_cm-1": 564, "optical_frequencies_at_gamma_cm-1": [45, 49, 55, 66, 67, 78, 78, 84, 87, 95, 104, 107, 110, 114, 115, 119, 124, 131, 133, 134, 142, 143, 160, 189, 224, 224, 241, 274, 279, 282, 298, 300, 324, 343, 346, 348, 354, 360, 372, 398, 402, 404, 422, 451, 475, 495, 504, 519, 525, 531, 535], "highest_longitudinal_frequency_at_gamma_cm-1": 555, "frequencies_at_zone_boundary_cm-1": {"q = (1/2, 0, 1/2)": [19, 19, 53, 53, 60, 60, 76, 76, 87, 87, 93, 93, 103, 103, 112, 112, 116, 116, 127, 127, 133, 133, 149, 149, 159, 159, 186, 186, 203, 203, 282, 282, 309, 309, 313, 313, 327, 327, 339, 339, 360, 360, 400, 400, 414, 414, 494, 494, 503, 503, 514, 514, 558, 558], "q = (0, 0, 1)": [28, 31, 37, 39, 48, 56, 64, 73, 84, 88, 90, 96, 97, 97, 110, 112, 112, 116, 117, 122, 132, 134, 134, 138, 142, 160, 190, 222, 224, 242, 275, 276, 276, 297, 299, 340, 343, 346, 360, 362, 365, 383, 402, 414, 421, 424, 450, 496, 500, 505, 524, 526, 527, 543], "q = (1/2, 1/2, 0)": [42, 43, 46, 47, 50, 54, 62, 66, 77, 78, 100, 102, 107, 110, 119, 119, 121, 124, 127, 129, 129, 136, 140, 142, 159, 160, 185, 185, 203, 203, 277, 283, 307, 309, 310, 318, 321, 335, 339, 345, 356, 362, 393, 402, 407, 420, 492, 498, 504, 506, 510, 517, 551, 563], "q = (0, 1/2, 1/2)": [43, 43, 49, 49, 51, 51, 64, 64, 68, 68, 87, 87, 100, 100, 101, 101, 111, 111, 128, 128, 137, 137, 137, 137, 149, 149, 208, 208, 230, 230, 278, 278, 289, 289, 327, 327, 347, 347, 359, 359, 376, 376, 412, 412, 416, 416, 462, 462, 513, 513, 525, 525, 533, 533]}, "dispersion_cm-1": {"(ζ, 0, 0)": {"ζ = 0": [0, 0, 0, 49, 55, 61, 66, 67, 78, 79, 84, 87, 95, 104, 107, 110, 114, 115, 119, 124, 131, 133, 134, 142, 143, 160, 189, 224, 224, 241, 274, 282, 298, 300, 314, 324, 343, 345, 348, 354, 360, 372, 398, 402, 404, 422, 475, 495, 504, 519, 525, 531, 535, 555], "ζ = 1/2*": [19, 20, 44, 57, 60, 68, 72, 78, 85, 89, 91, 93, 102, 104, 110, 112, 116, 119, 122, 129, 132, 136, 148, 149, 158, 159, 186, 186, 202, 205, 281, 283, 309, 310, 312, 313, 324, 330, 332, 347, 355, 364, 394, 407, 408, 417, 492, 498, 499, 506, 510, 520, 552, 564], "ζ = 1": [28, 31, 37, 39, 48, 56, 64, 73, 84, 88, 90, 96, 97, 97, 110, 112, 112, 116, 117, 122, 132, 134, 134, 138, 142, 160, 190, 222, 224, 242, 275, 276, 276, 297, 299, 340, 343, 346, 360, 362, 365, 383, 402, 414, 421, 424, 450, 496, 500, 505, 524, 526, 527, 543]}, "(0, ζ, 0)": {"ζ = 0": [0, 0, 0, 45, 49, 65, 66, 67, 78, 79, 84, 87, 95, 104, 107, 110, 114, 115, 119, 124, 131, 133, 134, 142, 143, 160, 189, 224, 224, 241, 274, 279, 282, 300, 324, 343, 345, 348, 354, 360, 372, 398, 402, 404, 417, 422, 451, 475, 504, 519, 525, 531, 535, 536], "ζ = 1/2*": [23, 47, 50, 50, 57, 58, 59, 65, 68, 70, 89, 93, 96, 97, 103, 105, 105, 107, 127, 129, 134, 137, 137, 140, 149, 150, 209, 209, 230, 231, 273, 282, 288, 290, 318, 342, 345, 347, 356, 368, 375, 376, 407, 414, 415, 417, 461, 463, 510, 515, 525, 526, 530, 541], "ζ = 1": [28, 31, 37, 39, 48, 56, 64, 73, 84, 88, 90, 96, 97, 97, 110, 112, 112, 116, 117, 122, 132, 134, 134, 138, 142, 160, 190, 222, 224, 242, 275, 276, 276, 297, 299, 340, 343, 346, 360, 362, 365, 383, 402, 414, 421, 424, 450, 496, 500, 505, 524, 526, 527, 543]}, "(0, 0, ζ)": {"ζ = 0": [0, 0, 0, 45, 49, 55, 66, 67, 78, 78, 84, 87, 99, 104, 107, 110, 115, 119, 124, 131, 133, 134, 142, 143, 143, 160, 189, 224, 224, 241, 279, 281, 282, 298, 300, 324, 343, 345, 348, 354, 372, 398, 402, 404, 422, 425, 451, 495, 500, 504, 519, 525, 531, 535], "ζ = 1/2*": [19, 20, 40, 47, 53, 54, 59, 61, 76, 86, 86, 88, 98, 105, 108, 111, 115, 118, 123, 132, 132, 134, 136, 138, 143, 160, 190, 223, 224, 241, 277, 278, 278, 297, 301, 330, 343, 345, 356, 357, 370, 393, 403, 407, 420, 426, 451, 495, 500, 505, 522, 526, 527, 539], "ζ = 1": [28, 31, 37, 39, 48, 56, 64, 73, 84, 88, 90, 96, 97, 97, 110, 112, 112, 116, 117, 122, 132, 134, 134, 138, 142, 160, 190, 222, 224, 242, 275, 276, 276, 297, 299, 340, 343, 346, 360, 362, 365, 383, 402, 414, 421, 424, 450, 496, 500, 505, 524, 526, 527, 543]}}, "density_of_states": {"bin_width_cm-1": 40, "percent_of_modes": [4, 14, 16, 14, 3, 5, 3, 7, 9, 6, 5, 1, 8, 5, 0]}, "mean_frequency_cm-1": 241, "mean_frequency_by_element_cm-1": {"Cs": 75, "Zn": 180, "O": 369}, "debye_temperature_of_the_mean_frequency_K": 462, "widest_gap_cm-1": 31, "branch_groups": [{"branches": 30, "range_cm-1": [0, 242], "kinetic_energy_percent": {"Zn": 49, "Cs": 40, "O": 11}}, {"branches": 16, "range_cm-1": [273, 439], "kinetic_energy_percent": {"O": 85, "Zn": 15}}, {"branches": 8, "range_cm-1": [450, 564], "kinetic_energy_percent": {"O": 90}}], "zero_point_energy_meV_per_atom": 44.7, "vibrational_free_energy_meV_per_atom": {"50 K": 44, "100 K": 40, "200 K": 23, "298 K": -4, "600 K": -125, "1000 K": -344}, "vibrational_entropy_J_per_K_mol_atoms": {"50 K": 4.3, "100 K": 11.0, "200 K": 21.9, "298 K": 30.0, "600 K": 46.1, "1000 K": 58.5}, "isochoric_heat_capacity_J_per_K_mol_atoms": {"50 K": 6.9, "100 K": 12.5, "200 K": 18.9, "298 K": 21.6, "600 K": 24.0, "1000 K": 24.6}, "isochoric_specific_heat_at_298_K_J_per_g_K": 0.37, "mean_on_site_force_constant_N_per_m": {"Cs": 52, "Zn": 171, "O": 143}, "rms_displacement_along_one_axis_at_298_K_Å": {"Cs": 0.138, "Zn": 0.099, "O": 0.103}, "rms_displacement_along_one_axis_at_0_K_Å": {"Cs": 0.046, "Zn": 0.045, "O": 0.06}, "rms_displacement_by_axis_at_298_K_Å": {"Cs": {"a": 0.141, "b": 0.137, "c": 0.136}, "Zn": {"a": 0.09, "b": 0.099, "c": 0.109}, "O": {"a": 0.097, "b": 0.102, "c": 0.11}}}, "ground_state": {"method": "r²SCAN", "program": "dft", "energy_above_hull_meV_per_atom": 0, "magnetic_order": "none"}, "notes_on_the_results": {"notes": ["The zone's boundary is listed only where a wave doubles the cell. The softest mode there has 99% of its kinetic energy on Cs. Cs moves furthest."]}, "run_times": {"this_property": ["r²SCAN single point, 68 runs: from 6 s (18 atoms, 64 k-points) to 44 s (36 atoms, 32 k-points) on 16 vCPUs, summing to 27 min.", "r²SCAN DFPT permittivity and Born charges with their ground state (18 atoms, 45 k-points, further k-points of its own for the field's response): 26 s on 16 vCPUs (Intel Xeon).", "phonopy, phonon spectrum and thermal properties from given force constants (18 atoms): 11 s on 4 vCPUs (Intel Xeon).", "phonopy, phonon density of states from given force constants (18 atoms): 4 s on 4 vCPUs (Intel Xeon).", "phonopy, phonon dispersion from given force constants (18 atoms): 2 s on 4 vCPUs (Intel Xeon).", "Together these used 7.3 vCPU-hours."]}}